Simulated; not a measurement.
{"formula": "BaY2CoO5", "space_group": "Pnma", "property": "infrared spectrum", "method": {"name": "r²SCAN+U (U = 2.3 eV on Co), from the harmonic vibrations at Γ and the Born charges, with those charges from Berry phases, and with the electronic permittivity in HSE06", "program": "dft", "known_error": "In our tests of r²SCAN on 200 measured infrared and Raman lines of 41 crystals, half of the frequencies were within 1.6% and nine in ten within 7%, soft ones worst, but no intensity was compared with a measurement; none of those tests was on a magnet."}, "notes": ["In our tests HSE06's electronic permittivity was 5% below the measured one in MnO, and 7 to 25% below PBEsol+U's in four oxides.", "By symmetry, the optical modes are 16Ag + 11B1g + 16B2g + 11B3g, seen in Raman spectra alone; 15B1u + 10B2u + 15B3u, seen in infrared spectra alone; and 11Au, seen in neither.", "Only a few kinds of bond are examined in naming a mode's motion, so it may also stretch others.", "The lines are at their harmonic, transverse frequencies, and a negative one is imaginary. Stability away from Γ wasn't calculated. Intensities are areas, averaged over directions and for a mole of the formula as it's written. A relative one has the largest as 100, and is null where symmetry forbids the line. Brackets give the direction of the field that is absorbed. Only the main shares of the kinetic energy are given.", "The remaining notes are on the crystal's structure and ground state.", "In our tests on oxides, the gap in r²SCAN with a U missed measured ones by 0.5 eV on average, and was about as often too wide as too narrow.", "r²SCAN+U can choose the wrong magnetic order, or give one to a crystal that really has none."], "values": {"infrared_active_lines": 40, "strongest_line_cm-1": null, "as_calculated_for_the_unstable_structure": {"strongest_line_cm-1": 315, "its_intensity_km_per_mol": 1160, "total_intensity_km_per_mol": 7402, "highest_polar_longitudinal_frequency_cm-1": 606, "lines": [{"frequency_cm-1": -124, "symmetry": "B3g", "relative_intensity": null, "raman_active": true, "kinetic_energy": "O 71%, Co 18%"}, {"frequency_cm-1": -120, "symmetry": "Au", "relative_intensity": null, "raman_active": false, "kinetic_energy": "O 53%, Co 23%, Ba 17%"}, {"frequency_cm-1": -112, "symmetry": "B1g", "relative_intensity": null, "raman_active": true, "kinetic_energy": "O 54%, Co 25%"}, {"frequency_cm-1": -94, "symmetry": "B2u (∥ b)", "relative_intensity": 61, "raman_active": false, "kinetic_energy": "O 60%, Co 19%"}, {"frequency_cm-1": 67, "symmetry": "Ag", "relative_intensity": null, "raman_active": true, "kinetic_energy": "Ba 76%, Y 16%"}, {"frequency_cm-1": 71, "symmetry": "B3g", "relative_intensity": null, "raman_active": true, "kinetic_energy": "Ba 52%, Y 22%, Co 18%"}, {"frequency_cm-1": 75, "symmetry": "B3u (∥ a)", "relative_intensity": 0, "raman_active": false, "kinetic_energy": "Ba 87%"}, {"frequency_cm-1": 76, "symmetry": "B2g", "relative_intensity": null, "raman_active": true, "kinetic_energy": "Ba 94%"}, {"frequency_cm-1": 90, "symmetry": "Ag", "relative_intensity": null, "raman_active": true, "kinetic_energy": "Ba 83%"}, {"frequency_cm-1": 94, "symmetry": "Au", "relative_intensity": null, "raman_active": false, "kinetic_energy": "Ba 79%"}, {"frequency_cm-1": 95, "symmetry": "B3u (∥ a)", "relative_intensity": 6, "raman_active": false, "kinetic_energy": "Ba 63%, Y 29%"}, {"frequency_cm-1": 97, "symmetry": "B1u (∥ c)", "relative_intensity": 3, "raman_active": false, "kinetic_energy": "Ba 85%"}, {"frequency_cm-1": 99, "symmetry": "B1u (∥ c)", "relative_intensity": 8, "raman_active": false, "kinetic_energy": "Ba 75%"}, {"frequency_cm-1": 102, "symmetry": "Au", "relative_intensity": null, "raman_active": false, "kinetic_energy": "Y 56%, O 33%"}, {"frequency_cm-1": 107, "symmetry": "B2g", "relative_intensity": null, "raman_active": true, "kinetic_energy": "Ba 93%"}, {"frequency_cm-1": 109, "symmetry": "B1g", "relative_intensity": null, "raman_active": true, "kinetic_energy": "Ba 77%"}, {"frequency_cm-1": 115, "symmetry": "B1g", "relative_intensity": null, "raman_active": true, "kinetic_energy": "O 51%, Co 35%"}, {"frequency_cm-1": 117, "symmetry": "Ag", "relative_intensity": null, "raman_active": true, "kinetic_energy": "Y 44%, Ba 23%, Co 17%"}, {"frequency_cm-1": 121, "symmetry": "B2u (∥ b)", "relative_intensity": 1, "raman_active": false, "kinetic_energy": "Ba 47%, O 32%"}, {"frequency_cm-1": 136, "symmetry": "Au", "relative_intensity": null, "raman_active": false, "kinetic_energy": "Y 37%, O 36%, Co 27%"}, {"frequency_cm-1": 137, "symmetry": "B3g", "relative_intensity": null, "raman_active": true, "kinetic_energy": "Ba 41%, Co 30%, Y 18%"}, {"frequency_cm-1": 138, "symmetry": "B3u (∥ a)", "relative_intensity": 0, "raman_active": false, "kinetic_energy": "Y 60%, Co 22%, O 16%"}, {"frequency_cm-1": 140, "symmetry": "B3g", "relative_intensity": null, "raman_active": true, "kinetic_energy": "O 95%", "motion": "turns CoO₅ groups"}, {"frequency_cm-1": 140, "symmetry": "B2u (∥ b)", "relative_intensity": 7, "raman_active": false, "kinetic_energy": "O 62%, Co 30%"}, {"frequency_cm-1": 148, "symmetry": "Ag", "relative_intensity": null, "raman_active": true, "kinetic_energy": "Y 83%"}, {"frequency_cm-1": 154, "symmetry": "B2g", "relative_intensity": null, "raman_active": true, "kinetic_energy": "Y 48%, Co 41%"}, {"frequency_cm-1": 164, "symmetry": "B1g", "relative_intensity": null, "raman_active": true, "kinetic_energy": "Y 82%"}, {"frequency_cm-1": 170, "symmetry": "B2g", "relative_intensity": null, "raman_active": true, "kinetic_energy": "Y 73%"}, {"frequency_cm-1": 173, "symmetry": "B3u (∥ a)", "relative_intensity": 10, "raman_active": false, "kinetic_energy": "Co 59%, Y 20%"}, {"frequency_cm-1": 174, "symmetry": "B1u (∥ c)", "relative_intensity": 2, "raman_active": false, "kinetic_energy": "Y 56%, Co 31%"}, {"frequency_cm-1": 175, "symmetry": "B2g", "relative_intensity": null, "raman_active": true, "kinetic_energy": "Y 68%, Co 24%"}, {"frequency_cm-1": 178, "symmetry": "Ag", "relative_intensity": null, "raman_active": true, "kinetic_energy": "Y 68%, Co 22%"}, {"frequency_cm-1": 178, "symmetry": "B1u (∥ c)", "relative_intensity": 2, "raman_active": false, "kinetic_energy": "Co 48%, Y 43%"}, {"frequency_cm-1": 180, "symmetry": "B2u (∥ b)", "relative_intensity": 0, "raman_active": false, "kinetic_energy": "Y 91%"}, {"frequency_cm-1": 181, "symmetry": "B2g", "relative_intensity": null, "raman_active": true, "kinetic_energy": "Y 54%, Co 36%"}, {"frequency_cm-1": 186, "symmetry": "B1u (∥ c)", "relative_intensity": 1, "raman_active": false, "kinetic_energy": "Y 90%"}, {"frequency_cm-1": 198, "symmetry": "B1u (∥ c)", "relative_intensity": 2, "raman_active": false, "kinetic_energy": "Y 73%, Co 18%"}, {"frequency_cm-1": 206, "symmetry": "Ag", "relative_intensity": null, "raman_active": true, "kinetic_energy": "Y 49%, Co 35%"}, {"frequency_cm-1": 207, "symmetry": "B3u (∥ a)", "relative_intensity": 2, "raman_active": false, "kinetic_energy": "Y 63%, Co 20%"}, {"frequency_cm-1": 209, "symmetry": "B3g", "relative_intensity": null, "raman_active": true, "kinetic_energy": "Y 72%, O 19%"}, {"frequency_cm-1": 212, "symmetry": "B2u (∥ b)", "relative_intensity": 33, "raman_active": false, "kinetic_energy": "O 74%, Y 18%", "motion": "stretches Y–O"}, {"frequency_cm-1": 213, "symmetry": "B1g", "relative_intensity": null, "raman_active": true, "kinetic_energy": "O 78%"}, {"frequency_cm-1": 216, "symmetry": "B3g", "relative_intensity": null, "raman_active": true, "kinetic_energy": "O 44%, Y 40%, Co 15%"}, {"frequency_cm-1": 224, "symmetry": "Ag", "relative_intensity": null, "raman_active": true, "kinetic_energy": "Y 60%, Co 33%"}, {"frequency_cm-1": 227, "symmetry": "Au", "relative_intensity": null, "raman_active": false, "kinetic_energy": "O 70%"}, {"frequency_cm-1": 230, "symmetry": "B2g", "relative_intensity": null, "raman_active": true, "kinetic_energy": "Y 67%, O 20%"}, {"frequency_cm-1": 230, "symmetry": "Au", "relative_intensity": null, "raman_active": false, "kinetic_energy": "O 74%, Y 16%"}, {"frequency_cm-1": 234, "symmetry": "B3u (∥ a)", "relative_intensity": 11, "raman_active": false, "kinetic_energy": "Y 60%, O 22%, Co 18%"}, {"frequency_cm-1": 264, "symmetry": "B2g", "relative_intensity": null, "raman_active": true, "kinetic_energy": "O 44%, Co 36%, Y 18%"}, {"frequency_cm-1": 265, "symmetry": "B2u (∥ b)", "relative_intensity": 1, "raman_active": false, "kinetic_energy": "O 82%", "motion": "bends CoO₅ groups"}, {"frequency_cm-1": 272, "symmetry": "B2u (∥ b)", "relative_intensity": 57, "raman_active": false, "kinetic_energy": "O 78%, Y 19%", "motion": "stretches Y–O"}, {"frequency_cm-1": 273, "symmetry": "B1u (∥ c)", "relative_intensity": 13, "raman_active": false, "kinetic_energy": "O 72%, Co 18%", "motion": "bends CoO₅ groups"}, {"frequency_cm-1": 273, "symmetry": "Ag", "relative_intensity": null, "raman_active": true, "kinetic_energy": "O 65%, Y 20%"}, {"frequency_cm-1": 273, "symmetry": "Au", "relative_intensity": null, "raman_active": false, "kinetic_energy": "Y 47%, O 42%"}, {"frequency_cm-1": 274, "symmetry": "B1g", "relative_intensity": null, "raman_active": true, "kinetic_energy": "O 64%, Y 24%", "motion": "stretches Y–O"}, {"frequency_cm-1": 275, "symmetry": "B3u (∥ a)", "relative_intensity": 21, "raman_active": false, "kinetic_energy": "Y 57%, Co 25%, O 18%"}, {"frequency_cm-1": 277, "symmetry": "B3g", "relative_intensity": null, "raman_active": true, "kinetic_energy": "O 70%, Y 28%", "motion": "stretches Y–O"}, {"frequency_cm-1": 278, "symmetry": "B2g", "relative_intensity": null, "raman_active": true, "kinetic_energy": "Y 43%, O 38%, Co 18%"}, {"frequency_cm-1": 279, "symmetry": "B1g", "relative_intensity": null, "raman_active": true, "kinetic_energy": "O 78%, Y 17%", "motion": "stretches Y–O"}, {"frequency_cm-1": 289, "symmetry": "Ag", "relative_intensity": null, "raman_active": true, "kinetic_energy": "Y 44%, O 31%, Co 25%"}, {"frequency_cm-1": 293, "symmetry": "B3u (∥ a)", "relative_intensity": 53, "raman_active": false, "kinetic_energy": "O 66%, Y 27%", "motion": "stretches Y–O"}, {"frequency_cm-1": 296, "symmetry": "Ag", "relative_intensity": null, "raman_active": true, "kinetic_energy": "O 85%", "motion": "stretches Y–O"}, {"frequency_cm-1": 299, "symmetry": "B1u (∥ c)", "relative_intensity": 39, "raman_active": false, "kinetic_energy": "Y 49%, Co 27%, O 22%"}, {"frequency_cm-1": 308, "symmetry": "B3g", "relative_intensity": null, "raman_active": true, "kinetic_energy": "O 89%", "motion": "bends CoO₅ groups"}, {"frequency_cm-1": 310, "symmetry": "Au", "relative_intensity": null, "raman_active": false, "kinetic_energy": "O 88%", "motion": "stretches Y–O"}, {"frequency_cm-1": 315, "symmetry": "B1u (∥ c)", "relative_intensity": 100, "raman_active": false, "kinetic_energy": "O 70%, Co 22%", "motion": "stretches Y–O"}, {"frequency_cm-1": 318, "symmetry": "B1g", "relative_intensity": null, "raman_active": true, "kinetic_energy": "O 61%, Y 35%"}, {"frequency_cm-1": 326, "symmetry": "B3u (∥ a)", "relative_intensity": 55, "raman_active": false, "kinetic_energy": "O 72%, Y 24%", "motion": "stretches Y–O"}, {"frequency_cm-1": 345, "symmetry": "Au", "relative_intensity": null, "raman_active": false, "kinetic_energy": "O 99%", "motion": "stretches Y–O"}, {"frequency_cm-1": 355, "symmetry": "B2g", "relative_intensity": null, "raman_active": true, "kinetic_energy": "O 98%", "motion": "bends CoO₅ groups"}, {"frequency_cm-1": 358, "symmetry": "B1g", "relative_intensity": null, "raman_active": true, "kinetic_energy": "O 99%", "motion": "stretches Co–O antisymmetrically"}, {"frequency_cm-1": 359, "symmetry": "B3u (∥ a)", "relative_intensity": 42, "raman_active": false, "kinetic_energy": "O 72%, Co 23%", "motion": "stretches Y–O"}, {"frequency_cm-1": 359, "symmetry": "B1u (∥ c)", "relative_intensity": 0, "raman_active": false, "kinetic_energy": "O 95%", "motion": "bends CoO₅ groups"}, {"frequency_cm-1": 360, "symmetry": "B3g", "relative_intensity": null, "raman_active": true, "kinetic_energy": "O 97%"}, {"frequency_cm-1": 361, "symmetry": "B2u (∥ b)", "relative_intensity": 52, "raman_active": false, "kinetic_energy": "O 92%", "motion": "stretches Co–O antisymmetrically"}, {"frequency_cm-1": 367, "symmetry": "Ag", "relative_intensity": null, "raman_active": true, "kinetic_energy": "O 92%", "motion": "stretches Y–O"}, {"frequency_cm-1": 383, "symmetry": "B2u (∥ b)", "relative_intensity": 5, "raman_active": false, "kinetic_energy": "O 100%", "motion": "bends CoO₅ groups"}, {"frequency_cm-1": 386, "symmetry": "Au", "relative_intensity": null, "raman_active": false, "kinetic_energy": "O 98%", "motion": "bends CoO₅ groups"}, {"frequency_cm-1": 386, "symmetry": "B3u (∥ a)", "relative_intensity": 2, "raman_active": false, "kinetic_energy": "O 97%", "motion": "bends CoO₅ groups"}, {"frequency_cm-1": 388, "symmetry": "B3g", "relative_intensity": null, "raman_active": true, "kinetic_energy": "O 99%", "motion": "bends CoO₅ groups"}, {"frequency_cm-1": 389, "symmetry": "B1g", "relative_intensity": null, "raman_active": true, "kinetic_energy": "O 98%", "motion": "bends CoO₅ groups"}, {"frequency_cm-1": 394, "symmetry": "B1u (∥ c)", "relative_intensity": 0, "raman_active": false, "kinetic_energy": "O 97%", "motion": "stretches Y–O"}, {"frequency_cm-1": 408, "symmetry": "Ag", "relative_intensity": null, "raman_active": true, "kinetic_energy": "O 97%", "motion": "bends CoO₅ groups"}, {"frequency_cm-1": 419, "symmetry": "Au", "relative_intensity": null, "raman_active": false, "kinetic_energy": "O 97%", "motion": "stretches Co–O antisymmetrically"}, {"frequency_cm-1": 422, "symmetry": "B2g", "relative_intensity": null, "raman_active": true, "kinetic_energy": "O 92%", "motion": "bends CoO₅ groups"}, {"frequency_cm-1": 426, "symmetry": "B2u (∥ b)", "relative_intensity": 20, "raman_active": false, "kinetic_energy": "O 98%", "motion": "stretches Y–O"}, {"frequency_cm-1": 438, "symmetry": "Ag", "relative_intensity": null, "raman_active": true, "kinetic_energy": "O 94%", "motion": "stretches Co–O antisymmetrically"}, {"frequency_cm-1": 440, "symmetry": "B2g", "relative_intensity": null, "raman_active": true, "kinetic_energy": "O 95%", "motion": "bends CoO₅ groups"}, {"frequency_cm-1": 446, "symmetry": "B1u (∥ c)", "relative_intensity": 15, "raman_active": false, "kinetic_energy": "O 97%", "motion": "stretches Y–O"}, {"frequency_cm-1": 459, "symmetry": "Ag", "relative_intensity": null, "raman_active": true, "kinetic_energy": "O 96%", "motion": "bends CoO₅ groups"}, {"frequency_cm-1": 460, "symmetry": "B1g", "relative_intensity": null, "raman_active": true, "kinetic_energy": "O 97%", "motion": "stretches Co–O antisymmetrically"}, {"frequency_cm-1": 469, "symmetry": "B3g", "relative_intensity": null, "raman_active": true, "kinetic_energy": "O 98%", "motion": "stretches Co–O antisymmetrically"}, {"frequency_cm-1": 479, "symmetry": "B2g", "relative_intensity": null, "raman_active": true, "kinetic_energy": "O 93%", "motion": "stretches Co–O antisymmetrically"}, {"frequency_cm-1": 479, "symmetry": "B3u (∥ a)", "relative_intensity": 6, "raman_active": false, "kinetic_energy": "O 97%", "motion": "stretches Y–O"}, {"frequency_cm-1": 496, "symmetry": "B1u (∥ c)", "relative_intensity": 0, "raman_active": false, "kinetic_energy": "O 95%", "motion": "bends CoO₅ groups"}, {"frequency_cm-1": 506, "symmetry": "Ag", "relative_intensity": null, "raman_active": true, "kinetic_energy": "O 95%", "motion": "stretches Co–O antisymmetrically"}, {"frequency_cm-1": 528, "symmetry": "B3u (∥ a)", "relative_intensity": 0, "raman_active": false, "kinetic_energy": "O 95%", "motion": "stretches Co–O"}, {"frequency_cm-1": 541, "symmetry": "B2g", "relative_intensity": null, "raman_active": true, "kinetic_energy": "O 92%", "motion": "stretches Y–O"}, {"frequency_cm-1": 552, "symmetry": "B3u (∥ a)", "relative_intensity": 1, "raman_active": false, "kinetic_energy": "O 98%", "motion": "bends CoO₅ groups"}, {"frequency_cm-1": 573, "symmetry": "B2g", "relative_intensity": null, "raman_active": true, "kinetic_energy": "O 98%", "motion": "stretches Co–O"}, {"frequency_cm-1": 574, "symmetry": "B1u (∥ c)", "relative_intensity": 4, "raman_active": false, "kinetic_energy": "O 97%", "motion": "stretches Co–O"}, {"frequency_cm-1": 590, "symmetry": "B2g", "relative_intensity": null, "raman_active": true, "kinetic_energy": "O 93%", "motion": "stretches Co–O"}, {"frequency_cm-1": 590, "symmetry": "B1u (∥ c)", "relative_intensity": 0, "raman_active": false, "kinetic_energy": "O 93%", "motion": "stretches Co–O"}, {"frequency_cm-1": 601, "symmetry": "B3u (∥ a)", "relative_intensity": 0, "raman_active": false, "kinetic_energy": "O 99%", "motion": "stretches Co–O"}, {"frequency_cm-1": 603, "symmetry": "Ag", "relative_intensity": null, "raman_active": true, "kinetic_energy": "O 99%", "motion": "stretches Co–O symmetrically"}]}}, "structure": {"cell": {"a": 12.286, "b": 5.719, "c": 7.079}, "sites": [["Ba", "4c", 0.0991, 0.25, 0.0786], ["Y", "4c", 0.2083, 0.25, 0.6205], ["Y", "4c", 0.4256, 0.25, 0.9005], ["Co", "4c", 0.3473, 0.25, 0.3069], ["O", "4c", 0.3981, 0.25, 0.5752], ["O", "8d", 0.0653, 0.5039, 0.6672], ["O", "8d", 0.2249, 0.0017, 0.3605]], "relaxed_in": "r²SCAN+U (U = 2.3 eV on Co)", "starting_structure": "a measured one from the Crystallography Open Database"}, "ground_state": {"method": "r²SCAN+U", "program": "dft", "energy_above_hull_meV_per_atom": 0, "magnetic_order": "antiferromagnetic"}, "notes_on_the_results": {"notes": ["No line or strength counts as a value, since the structure is unstable.", "The Born charges, as means over directions and each element's atoms, are 2.87 for Ba, 3.80 for Y, 2.19 for Co and −2.53 for O. A line's dipole needn't follow from the mean Born charges, since their principal values run from 1.54 to 2.95 for Co and from −3.14 to −1.93 for O.", "An imaginary frequency means that in r²SCAN+U the crystal would distort along that vibration. Moving the atoms along the vibration at 124i cm⁻¹ would lower the space group to P2_1/c."]}, "run_times": {"this_property": ["r²SCAN+U finite-difference Γ-point phonons with their ground state (36 atoms, 36 k-points, spin-polarised): 2.6 h on 16 vCPUs (AMD EPYC).", "r²SCAN+U single point with Berry-phase polarisation, 33 runs (36 atoms, 60 k-points, spin-polarised): 3.8 to 12 min each on 16 vCPUs (AMD EPYC), summing to 3.8 h.", "HSE06 single point (36 atoms, 12 k-points, spin-polarised): 16 min on 16 vCPUs (AMD EPYC).", "HSE06 DFPT permittivity and Born charges with their ground state (36 atoms, 12 k-points, spin-polarised): 46 min on 32 vCPUs (AMD EPYC).", "Together these used 132 vCPU-hours."]}}